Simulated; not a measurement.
{"property": "formation energy and charge levels of a defect in a 2D semiconductor or insulator", "host": "monolayer ZrSe₂ (1T)", "formula": "ZrSe2", "defect": "an adatom of Cl", "symbol": "Cl_ad", "series": ["Adatoms on monolayer ZrSe₂, with what is put in changing", "Monolayers with Cl as an adatom, with the host changing"], "method": "Plane-wave PAW DFT in our DFT code, on a free-standing monolayer that repeats only in its plane, with no symmetry and no vibrations. r²SCAN+rVV10 made 100 rough relaxations in a cell of 36 sites at one k-point, from different sites, remade bonds, random moves and net spins, and from the lowest neutral shapes among 120 relaxations in the learned potential PET-MAD and in another. r²SCAN+rVV10 relaxed the lowest few at each charge in the main cell of 108 sites at Γ, and HSE06, which has no dispersion here, relaxed the lowest few of those, and each charge's shape at the next. r²SCAN+rVV10 also tried HSE06's lowest. rev-vdW-DF2 relaxed only r²SCAN+rVV10's lowest, or failing that HSE06's. Each of these three functionals has its own lattice, which is held. Forces were brought under 0.025 eV/Å. The charges from −2 to +2 were tried. The screened hybrid is a single point on HSE06's structure. It is r²SCAN with a share of exact exchange that follows the sheet's calculated screening, from 7% at short range to 100% at long range. Spin–orbit coupling is only in the values that name it, which are single points with any moment along the normal. Each listed charge's lowest state in the main cell was tested by our DFT code's search for lower electronic states. A charged cell is corrected to a lone defect by our own form of the dielectric-slab correction (after Komsa and others, Phys. Rev. X 4, 031044), with r²SCAN+rVV10's static polarisabilities and the far atoms' potentials.", "lab_check_and_known_error": "This kind missed its lab check for levels, sites and ionisation energies, and passed it for the type of doping. The levels were measured by tunnelling in Mo and W dichalcogenides on substrates, while these sheets are free, and are themselves uncertain by 0.1 to 0.35 eV. With spin–orbit shifts added, HSE06's one-electron levels missed 21 measured depths by 0.30 eV on average (14% of the gap, against a mark of 10%), mostly by being shallower, and ordered 87% of clearly different pairs rightly. Its charge transition levels missed 12 by 0.29 eV (15%), the screened hybrid's by 0.27 (14%), and both ordered only 55% rightly. HSE06 had the measured type of doping in 24 of 26 cases, and the site, shape or spin in 10 of 14, some of them measured on thicker crystals, and two hosts' ionisation energies missed by 3% on average. Before doubtful measurements were set aside those were 25 of 29, 10 of 15 and, for three hosts, 6%. No formation energy was checked against a measurement. In r²SCAN+rVV10, and mostly in Mo and W dichalcogenides, a cell about twice as large moved formation energies and levels by 0.02 eV on average (under 1% of the mean energy or gap), though a shallow carrier's can move by 0.2. In that functional VASP repeated 49 formation energies to 0.02 eV on average (0.7% of their mean size), and 99 levels to under 0.01 eV (0.3% of the gap). In 59 cases from across this kind, a search with three times the starts found an HSE06 state that was over 0.1 eV lower (4% of a typical gap) at 10 of 195 charges, by up to 0.85 eV, though at none in a Mo or W dichalcogenide.", "definitions": "A defect counts as named while its guests stay near their sites and no other atom leaves its own by most of a bond. Other defects of the same atoms, such as swaps, weren't searched in full. Charge transition levels are thermodynamic, between the lowest shapes and spins found at each charge, and include the weakly screened energy of charging a sheet in vacuum. Of the band gaps, only the screened hybrid's and G₀W₀'s have that energy too, so a level just beyond another method's edge (a negative depth) can be inside a free sheet's gap. The screened hybrid's depths can be a few tenths of an eV too large, as its gap is mostly wider than G₀W₀'s and lacks spin–orbit coupling. A substrate or a dielectric would narrow the gap, and make donors and acceptors shallower. A carrier spreads over the cell if its mean weight on the outer half of the atoms is over 60% of that on all. A charge that is only such a carrier isn't counted, and a method that doesn't hold a charge has no value for its levels. A defect that is positive at mid-gap acts as a donor, and one that is negative as an acceptor, while a neutral one may still be a deep trap. There two charges are given where a level lies within 0.1 eV, and a neutral defect's spread carrier counts as given up. The screening length is 2π times the in-plane polarisability. One-electron levels are Kohn–Sham eigenvalues above that method's valence band, aligned by the far atoms with no charge correction. They're among the ten bands on either side of the last filled one, less those that spread over the cell. Without spin or spin–orbit coupling each holds two electrons. HSE06's solid reservoirs have r²SCAN+rVV10's cells, which are scaled to its own minimum unless they hold layers, chains or molecules. In a limit that is rich in one of the host's elements, the monolayer sets the other's, and no further compound is considered. A method in which the monolayer is unstable against its elements has no such limits. Heights count from the bent sheet, and nearest atoms are in Å from the defect's middle, with z along the normal. Moments are Hirshfeld's. A small v is a vacancy.", "notes": ["At the charge +2, r²SCAN+rVV10 didn't hold a further hole at the defect, though a run held it with the same atoms as another defect.", "At the charge -2, r²SCAN+rVV10 didn't hold a further electron at the defect."], "host_values": {"lattice_constants_Å": {"HSE06": [3.792], "r²SCAN+rVV10": [3.793], "rev-vdW-DF2": [3.777]}, "bonds_in_HSE06_Å": {"Zr–Se": [2.69]}, "band_gap_eV": {"HSE06": 1.21, "screened hybrid": 1.82, "r²SCAN+rVV10": 0.84, "rev-vdW-DF2": 0.46, "r²SCAN+rVV10 with spin–orbit coupling": 0.69, "G₀W₀ from r²SCAN, on HSE06's structure": 1.74}, "valence_band_from_the_vacuum_eV": {"HSE06": -6.18, "screened hybrid": -6.5, "r²SCAN+rVV10": -5.99, "rev-vdW-DF2": -5.76, "r²SCAN+rVV10 with spin–orbit coupling": -5.83}, "static_screening_length_in_r²SCAN+rVV10_Å": 169.1, "carriers_trapped_by_the_perfect_sheet": {"about": "In the same cells and methods, the sheet with no defect was searched for a pair of holes or of electrons that traps itself, from joined atoms and broken bonds, and in HSE06 for a single carrier, from a few distortions. A positive depth means that they are lower trapped than in the band, and a negative one that the state is metastable. No barrier to trapping was calculated, and none of this was checked against a measurement.", "states": [{"carriers": "two holes", "structure_in_HSE06": "Of the host's atoms, these have drawn together: Se–Se from 3.79 to 2.39 Å. Of the host's atoms, these have drawn apart: Se–Zr from 2.69 to 3.69 Å (×2). The sheet bends by 0.3 Å across the cell.", "transition": "(+2/0)", "above_the_valence_band_eV": {"HSE06": -0.48, "screened hybrid": -0.25, "r²SCAN+rVV10": -0.73}}]}, "formation_energy_eV_per_formula_unit": {"HSE06": -4.71, "r²SCAN+rVV10": -4.49, "rev-vdW-DF2": -3.9}}, "formation_energy_when_neutral_eV": {"caution": "Some of these results are doubtful; see the notes after them.", "from Cl₂ gas": {"HSE06": 0.27, "r²SCAN+rVV10": -0.13, "rev-vdW-DF2": -0.37}, "notes_on_the_results": {"caution": ["A carrier spreads over the cell, so this value depends on the cell's size. In r²SCAN+rVV10 it moves by +0.27 eV from Γ to the zone's boundary."]}}, "energy_released_as_the_free_neutral_atom_joins_the_sheet_eV": {"HSE06": 1.03, "r²SCAN+rVV10": 1.44, "rev-vdW-DF2": 1.79}, "charge_with_the_Fermi_level_at_mid_gap": {"HSE06": "-1", "screened hybrid": "-1", "r²SCAN+rVV10": "-1", "rev-vdW-DF2": "-1"}, "charges_stable_within_the_gap": {"HSE06": [1, -1], "screened hybrid": [1, -1]}, "charge_transition_levels": [{"transition": "(+1/0)", "caution": "Some of these results are doubtful; see the notes after them.", "from_the_vacuum_eV": {"HSE06": -5.73, "screened hybrid": -5.85, "r²SCAN+rVV10": -5.93, "rev-vdW-DF2": -6.01, "r²SCAN+rVV10 with spin–orbit coupling": -6.07}, "above_the_valence_band_eV": {"HSE06": 0.45, "screened hybrid": 0.65, "r²SCAN+rVV10": 0.06, "rev-vdW-DF2": -0.25, "r²SCAN+rVV10 with spin–orbit coupling": -0.24}, "below_the_conduction_band_eV": {"HSE06": 0.76, "screened hybrid": 1.18, "r²SCAN+rVV10": 0.78, "rev-vdW-DF2": 0.7, "r²SCAN+rVV10 with spin–orbit coupling": 0.93}, "notes_on_the_results": {"caution": ["A carrier spreads over the cell at one of the two charges, so this value depends on the cell's size. In r²SCAN+rVV10 it moves by +0.09 eV from Γ to the zone's boundary. In HSE06 the charge 0 is never the lowest (negative U)."]}}, {"transition": "(0/-1)", "caution": "Some of these results are doubtful; see the notes after them.", "from_the_vacuum_eV": {"HSE06": -5.99, "screened hybrid": -5.99, "r²SCAN+rVV10": -5.83, "rev-vdW-DF2": -5.61, "r²SCAN+rVV10 with spin–orbit coupling": -5.68}, "above_the_valence_band_eV": {"HSE06": 0.19, "screened hybrid": 0.5, "r²SCAN+rVV10": 0.16, "rev-vdW-DF2": 0.15, "r²SCAN+rVV10 with spin–orbit coupling": 0.15}, "below_the_conduction_band_eV": {"HSE06": 1.02, "screened hybrid": 1.32, "r²SCAN+rVV10": 0.68, "rev-vdW-DF2": 0.3, "r²SCAN+rVV10 with spin–orbit coupling": 0.54}, "notes_on_the_results": {"caution": ["A carrier spreads over the cell, so this is a shallow, band-like level whose depth is mostly set by the cell's size, above all in the screened hybrid. In r²SCAN+rVV10 it moves by -0.19 eV from Γ to the zone's boundary. In HSE06 the charge 0 is never the lowest (negative U)."]}}, {"transition": "(+1/-1)", "from_the_vacuum_eV": {"HSE06": -5.86, "screened hybrid": -5.92, "r²SCAN+rVV10": -5.88, "rev-vdW-DF2": -5.81, "r²SCAN+rVV10 with spin–orbit coupling": -5.88}, "above_the_valence_band_eV": {"HSE06": 0.32, "screened hybrid": 0.57, "r²SCAN+rVV10": 0.11, "rev-vdW-DF2": -0.05, "r²SCAN+rVV10 with spin–orbit coupling": -0.04}, "below_the_conduction_band_eV": {"HSE06": 0.89, "screened hybrid": 1.25, "r²SCAN+rVV10": 0.73, "rev-vdW-DF2": 0.5, "r²SCAN+rVV10 with spin–orbit coupling": 0.73}}], "agreement_of_the_methods": "HSE06, r²SCAN+rVV10 and rev-vdW-DF2 disagree on the sign of the formation energy from the elements, and span 0.64 eV, or 173% of the largest. HSE06, screened hybrid, r²SCAN+rVV10 and rev-vdW-DF2 agree on its charge at mid-gap. From the vacuum, the 4 functionals' (+1/0) levels span 0.28 eV, or 23% of HSE06's gap. From the vacuum, the 4 functionals' (0/-1) levels span 0.38 eV, or 31% of HSE06's gap. From the vacuum, the 4 functionals' (+1/-1) levels span 0.11 eV, or 9% of HSE06's gap.", "states": [{"charge": 1, "method": "HSE06", "net_spin_μB": 0, "structure": "One Se lies 0.54 Å beyond the sheet's outer plane of atoms, with 1 Se at 2.39 Å, 1 Cl at 2.65 Å and 2 Zr at 2.66 and 2.88 Å. One Cl lies 0.49 Å outwards and 0.99 Å sideways from a site of Se, with 2 Zr at 2.64 and 2.66 Å and 1 Se at 2.65 Å. From it, that site's other neighbours are 1 Zr at 4.06 Å. The sheet bends by 0.3 Å across the cell.", "Bader_charges_e": ["Se -0.34", "Cl -0.65"], "one_electron_levels_in_the_gap_eV": {"HSE06": [], "r²SCAN+rVV10 with spin–orbit coupling": []}, "charge_correction_eV": 0.43, "nearest_atoms": ["Se 0.64 -1.16 2.30", "Cl -0.64 1.16 2.32", "Zr 1.49 1.12 0.76", "Se 1.84 -3.16 1.74", "Zr -2.36 1.53 0.33", "Zr -0.32 -2.18 0.04", "Se -2.36 3.76 1.78", "Se -0.23 2.29 -1.05", "Se 1.62 3.61 1.89", "Se 3.75 0.11 1.79", "Se -2.11 -0.75 -1.17", "Se 1.55 -0.74 -1.21", "Se -2.20 -3.19 1.66", "Se -4.16 0.23 1.79", "Zr 3.63 -1.94 -0.01", "Zr -0.29 4.63 0.26"], "next_states_found": [{"higher_by_eV": {"HSE06": 0.01}, "net_spin_μB": 0, "structure": "One Cl lies 1.96 Å beyond the sheet's outer plane of atoms, in line with a site of Se along the normal, with 1 Se at 2.15 Å."}]}, {"charge": 0, "method": "HSE06", "net_spin_μB": 1, "structure": "One Cl lies 1.72 Å beyond the sheet's outer plane of atoms, in line with a site of Zr along the normal, with 1 Zr at 2.43 Å. The sheet bends by 0.4 Å across the cell.", "Bader_charges_e": ["Cl -0.61"], "holes_spread_over_the_cell": 1, "one_electron_levels_in_the_gap_eV": {"HSE06": [], "r²SCAN+rVV10 with spin–orbit coupling": []}, "nearest_atoms": ["Cl 0.00 0.00 3.71", "Zr -0.01 -0.01 1.28", "Se -0.01 2.62 2.02", "Se 2.26 -1.33 2.02", "Se -2.27 -1.33 2.02"], "next_states_found": [{"higher_by_eV": {"HSE06": 0.22}, "net_spin_μB": 1, "structure": "One Cl lies 1.58 Å beyond the sheet's outer plane of atoms, bridging two atoms, with 1 Zr at 2.53 Å and 1 Se at 2.66 Å. The sheet bends by 0.3 Å across the cell."}, {"higher_by_eV": {"HSE06": 0.33}, "net_spin_μB": 1, "structure": "One Cl lies 2.33 Å beyond the sheet's outer plane of atoms, in line with a site of Se along the normal, with 1 Se at 2.38 Å."}]}, {"charge": -1, "method": "HSE06", "net_spin_μB": 0, "structure": "One Cl lies 1.74 Å beyond the sheet's outer plane of atoms, in line with a site of Zr along the normal, with 1 Zr at 2.45 Å. The sheet bends by 0.4 Å across the cell.", "Bader_charges_e": ["Cl -0.63"], "one_electron_levels_in_the_gap_eV": {"HSE06": [], "r²SCAN+rVV10 with spin–orbit coupling": []}, "charge_correction_eV": 0.46, "nearest_atoms": ["Cl 0.00 0.00 3.73", "Zr 0.00 0.00 1.28", "Se 0.00 2.62 2.01", "Se -2.27 -1.31 2.02", "Se 2.26 -1.31 2.01"]}], "lowest_neutral_shapes_of_the_search": [{"method": "r²SCAN+rVV10, roughly, in the small cell", "above_the_lowest_eV": 0.0, "net_spin_μB": 1, "structure": "One Cl lies 1.56 Å beyond the sheet's outer plane of atoms, bridging two atoms, with 1 Zr at 2.56 Å and 1 Se at 2.64 Å. The sheet bends by 0.1 Å across the cell."}, {"method": "r²SCAN+rVV10, roughly, in the small cell", "above_the_lowest_eV": 0.03, "net_spin_μB": 1, "structure": "One Cl lies 1.64 Å beyond the sheet's outer plane of atoms, in line with a site of Zr along the normal, with 1 Zr at 2.45 Å. The sheet bends by 0.2 Å across the cell."}, {"method": "r²SCAN+rVV10, roughly, in the small cell", "above_the_lowest_eV": 0.04, "net_spin_μB": 1, "structure": "One Cl lies 2.34 Å beyond the sheet's outer plane of atoms, in line with a site of Se along the normal, with 1 Se at 2.40 Å."}, {"method": "r²SCAN+rVV10, roughly, in the small cell", "above_the_lowest_eV": 0.51, "net_spin_μB": 1, "structure": "One Se lies 0.53 Å beyond the sheet's outer plane of atoms, in a hollow, with 1 Se at 2.45 Å, 1 Cl at 2.60 Å and 2 Zr at 2.66 and 2.89 Å. One Cl lies 0.40 Å outwards and 1.00 Å sideways from a site of Se, with 1 Se at 2.60 Å and 2 Zr at 2.63 and 2.66 Å. From it, that site's other neighbours are 1 Zr at 3.99 Å."}], "run_times": ["r²SCAN+rVV10 single point in our DFT code (36 atoms): 15 s on 4 vCPUs (AMD EPYC).", "r²SCAN+rVV10 rough relaxations of the search, up to eight in turn, in our DFT code, 16 runs (37 atoms): 99 to 5,220 s each on 4 vCPUs (AMD EPYC, Intel Xeon).", "relaxations with a learned potential, and not DFT (37 atoms): 11 s on one shared H100.", "relaxations with the learned potential PET-MAD, and not DFT (37 atoms): 120 s on 16 vCPUs (AMD EPYC).", "r²SCAN+rVV10 single point in our DFT code, 5 runs (108 to 109 atoms): 42 to 86 s each on 16 vCPUs (AMD EPYC, Intel Xeon).", "r²SCAN+rVV10 relaxation in our DFT code, 11 runs (109 atoms): 175 to 788 s each on 16 vCPUs (AMD EPYC, Intel Xeon).", "HSE06 single point in our DFT code (108 atoms): 16 s on one H200.", "HSE06 relaxation in our DFT code, 6 runs (109 atoms): 191 to 658 s each on 16 vCPUs (AMD EPYC, Intel Xeon).", "HSE06 relaxation in our DFT code, 3 runs (109 atoms): 16 to 19 s each on one H200.", "HSE06 search for a lower electronic state in our DFT code, 2 runs (109 atoms): 49 to 55 s each on one H200.", "HSE06 search for a lower electronic state in our DFT code, in which at least one calculation stopped for want of memory (109 atoms): 1,218 s on 16 vCPUs (AMD EPYC).", "HSE06 search for a lower electronic state in our DFT code (109 atoms): 728 s on 60 vCPUs (AMD EPYC).", "r²SCAN+rVV10 search for a lower electronic state in our DFT code, 4 runs (109 atoms): 262 to 492 s each on 16 vCPUs (Intel Xeon).", "screened hybrid single point in our DFT code (108 atoms): 32 s on one H200.", "screened hybrid single point with a search for a lower electronic state in our DFT code (109 atoms): 54 s on one H100.", "rev-vdW-DF2 single point in our DFT code (108 atoms): 57 s on 16 vCPUs (AMD EPYC).", "rev-vdW-DF2 relaxation with a search for a lower electronic state in our DFT code, 3 runs (109 atoms): 69 to 208 s each on 16 vCPUs (AMD EPYC, Intel Xeon).", "r²SCAN+rVV10 spin–orbit single point in our DFT code (108 atoms): 15 s on one H200.", "r²SCAN+rVV10 spin–orbit single point with a search for a lower electronic state in our DFT code, 2 runs (109 atoms): 20 to 65 s each on one H200.", "screened hybrid single point with a search for a lower electronic state in our DFT code, 2 runs (109 atoms): 53 to 184 s each on one H200.", "HSE06 search for a lower electronic state in our DFT code (109 atoms): 51 s on one H100.", "r²SCAN+rVV10 spin–orbit single point with a search for a lower electronic state in our DFT code (109 atoms): 22 s on one H100."]}